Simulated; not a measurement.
{"title": "Oxidant's insertion, on α-cristobalite SiO₂(101) with 4.9 single silanols per nm²: first SiH₂(NHtBu)₂ binds at O–H and loses NHtBu as tBuNH₂; and in this step O₃ enters the grafted atom's bond to H", "sort": "oxidant's insertion", "process": "Steps of this sort occur in a co-reactant's half-cycle of atomic layer deposition. These molecules and this surface are one of many combinations that were calculated for comparison, and need not be a working process.", "equation": "O–SiH₂(NHtBu)* + O₃ → O–SiH(NHtBu)(OOOH)*", "notation": "A star marks what is bound to the surface. The atoms before a grafted atom count the surface's hydrogens that its ligands have taken, and it may be bonded to more. NHtBu is tert-butylamido.", "surface": "α-cristobalite SiO₂(101) with 4.9 single silanols per nm², carrying the product of O–H* + SiH₂(NHtBu)₂ → O–SiH₂(NHtBu)* + tBuNH₂. Its Si atom is bonded to one O of the face's own", "molecules": ["SiH₂(NHtBu)₂, bis(tert-butylamino)silane (BTBAS)", "O₃, ozone"], "method": {"slab": "The slab was cut from the bulk crystal, with two sheets of tetrahedra. Its lowest layers are held at the bulk's places, and their cut bonds are capped with H. Its top was annealed with the learned potential PET-MAD-S 1.6, and r²SCAN+rVV10 then chose among several forms. The cell has r²SCAN+rVV10's own lattice constants. For this record DFT relaxed all but the 40 held atoms of the slab's 129 (Si₃₃C₄H₂₇NO₆₄), in a periodic cell of 12.86 by 12.86 Å at 99° (1.63 nm²) that is 27.5 Å high.", "dft": "Plane-wave PAW DFT in our DFT code, with a cutoff of 540 eV (around which the plane waves fade out), the Γ point alone, Gaussian smearing of 0.01 eV and a dipole correction. Each gas is one molecule in a box, at the same cutoff. Structures were converged on r²SCAN+rVV10's own forces, to 0.03 eV/Å unless a doubt says otherwise, by our optimiser, in which a learned potential only chooses the next point. Each energy is then a single point with a search for lower electronic states, magnetic ones included. The values in HSE06-D3(BJ), rev-vdW-DF2 and RPBE are such single points on r²SCAN+rVV10's structures, and not those methods' own minima or saddles. RPBE has no dispersion term, so can put a state that dispersion binds, as it does a large adsorbed molecule, far too high.", "search": "Paths were searched with the potential PET-MAD (PET-MAD-S 1.6, learned from r²SCAN without spin), with D3(BJ) added. From 2 choices of reacting atoms it relaxed 336 poses with the bonds half made, tried to climb from 50 of them to saddles, and drove the bonds from 30 other starts, and found 14 paths, repeats included. A second learned potential made 179 further searches for saddles and relaxed 200 poses of the adsorbed gas. The path that is given began as the second potential's proposal. 6 of the lowest paths were then tried in DFT. The record gives one that runs downhill from the gas if there is one, and otherwise the lowest, preferring those without side reactions. Each saddle has a negative curvature in DFT, and was followed down on both sides. A lower path, or another reaction altogether, may exist. Any barrier between the gas and the path's start wasn't searched for in DFT.", "clusters": "A value “on a cluster” is the slab's in HSE06-D3(BJ), plus the named method's less HSE06-D3(BJ)'s on H5NO4Si, which is cut from each structure around the reacting atoms, with H on its 2 cut bonds. A gas is its own cluster. Those runs are our DFT code's, all-electron and scalar-relativistic, with the functionals in x2c-TZVPPall with added diffuse functions, and with no counterpoise correction. CCSD(T) is on restricted Hartree–Fock orbitals, with a frozen core and frozen natural orbitals, in x2c-TZVPPall, and MP2 adds the step to x2c-QZVPPall with diffuse functions, without extrapolating. Whatever the cluster leaves out, such as most of a molecule's binding by dispersion, stays the hybrid's.", "zero_point_terms": "They are harmonic, from the vibrations of 9 atoms at and around the reacting bonds, with all the others held. Each is for r²SCAN+rVV10's own states, and needn't suit a method whose value is between others."}, "known_errors": ["This sort of step hasn't been checked against measurements. Where 17 of our saddles' energies from the gas were set against experiments, mostly for small molecules on silicon and metals, r²SCAN+rVV10 was off by 0.38 eV on average (70% of their mean size), and too low in 16. On the same structures the error was 0.30 eV (55%) in rev-vdW-DF2, 0.28 eV (51%) in RPBE.", "In 97 random steps of this kind, searched with one potential, a second search with twice the tries found a path more than 0.1 eV lower, or one with no barrier, in 16, where barriers averaged 0.9 eV. Three slower ones hadn't ended, and neither search can find a mechanism that wasn't among its routes.", "On our structures, mostly of non-metals, VASP's single points repeated 133 of r²SCAN+rVV10's barriers to 0.008 eV on average (1% of their mean size), and 159 reaction energies to 0.012 eV (1%). A finer k-mesh moved such values by under 0.01 eV on average (under 1%), and by 0.17 eV at most.", "Energies are electronic ones, extrapolated to no smearing, with no zero-point, thermal or entropy terms and no spin–orbit coupling. They hold for this slab and coverage, and the slab's size wasn't varied for this case."], "doubts": ["Ozone is partly a diradical, which one determinant describes poorly, so its barriers are less sure than the others'."], "reacting_bonds": {"site_and_mechanism": "with an end oxygen going to each atom", "bonds_to_form": ["Si112–O130", "H114–O132"], "bonds_to_break": ["Si112–H114"]}, "outcome": "One saddle was found on the path.", "values": [{"quantity": "barrier", "definition": "The energy of the saddle less that of the adsorbed complex. The path itself starts 0.06 eV above the latter, and no barrier between those two was calculated.", "eV": {"r²SCAN+rVV10": 0.1, "CCSD(T) on a cluster": null, "HSE06-D3(BJ)": 0.26, "rev-vdW-DF2": 0.02, "RPBE": 0.0, "ωB97M-V on a cluster": null}, "agreement": "The slab's 3 methods with dispersion span 0.24 eV.", "zero_point_term_to_add_eV": {"r²SCAN+rVV10": -0.05}}, {"quantity": "saddle's energy from the gas", "definition": "The energy of the saddle less that of the reactants apart. It's negative where the saddle lies below the gas's level.", "eV": {"r²SCAN+rVV10": -0.23, "CCSD(T) on a cluster": null, "HSE06-D3(BJ)": 0.06, "rev-vdW-DF2": -0.23, "RPBE": 0.13, "ωB97M-V on a cluster": null}, "agreement": "The slab's 3 methods with dispersion disagree on the sign, and span 0.29 eV, or 126% of r²SCAN+rVV10's value. RPBE, without dispersion, has the opposite sign to r²SCAN+rVV10.", "zero_point_term_to_add_eV": {"r²SCAN+rVV10": -0.02}}, {"quantity": "reverse barrier", "definition": "The energy of the saddle less that of the path's end.", "eV": {"r²SCAN+rVV10": 3.55, "CCSD(T) on a cluster": null, "HSE06-D3(BJ)": 3.8, "rev-vdW-DF2": 3.15, "RPBE": 3.0, "ωB97M-V on a cluster": null}, "agreement": "The slab's 3 methods with dispersion span 0.65 eV, or 18% of r²SCAN+rVV10's value.", "zero_point_term_to_add_eV": {"r²SCAN+rVV10": -0.19}}, {"quantity": "largest rise", "definition": "Each method's own largest rise from one state to a later one, between the reactants and the products, among the states that it calculated. In r²SCAN+rVV10 it's from the adsorbed complex to the saddle.", "eV": {"r²SCAN+rVV10": 0.1, "CCSD(T) on a cluster": null, "HSE06-D3(BJ)": 0.26, "rev-vdW-DF2": 0.02, "RPBE": 0.13, "ωB97M-V on a cluster": null}, "agreement": "The slab's 3 methods with dispersion span 0.24 eV.", "zero_point_term_to_add_eV": {"r²SCAN+rVV10": -0.05}}, {"quantity": "adsorption energy", "definition": "The energy of the adsorbed complex less that of the reactants apart. It's negative where the gas binds, before it reacts. Only places near the reacting sites were searched.", "eV": {"r²SCAN+rVV10": -0.33, "CCSD(T) on a cluster": null, "HSE06-D3(BJ)": -0.21, "rev-vdW-DF2": -0.25, "RPBE": 0.12, "ωB97M-V on a cluster": null}, "agreement": "The slab's 3 methods with dispersion agree on the sign, and span 0.12 eV, or 36% of r²SCAN+rVV10's value. RPBE, without dispersion, has the opposite sign to r²SCAN+rVV10.", "zero_point_term_to_add_eV": {"r²SCAN+rVV10": 0.03}}, {"quantity": "reaction energy", "definition": "The energy of the path's end less that of the reactants apart. It's negative where the step releases energy. The product is the minimum in which this path ends, and may not be the lowest.", "eV": {"r²SCAN+rVV10": -3.78, "CCSD(T) on a cluster": null, "HSE06-D3(BJ)": -3.74, "rev-vdW-DF2": -3.38, "RPBE": -2.88, "ωB97M-V on a cluster": null}, "agreement": "The slab's 3 methods with dispersion agree on the sign, and span 0.40 eV, or 11% of r²SCAN+rVV10's value. RPBE, without dispersion, has the same sign as r²SCAN+rVV10.", "zero_point_term_to_add_eV": {"r²SCAN+rVV10": 0.16}}, {"quantity": "reaction energy to the lowest product found", "definition": "The same equation's energy, to the lowest product of a separate search over sites and conformers, which a learned potential proposed and DFT relaxed. No path to that product was calculated. This case's series take this value. Its route or site, before it relaxed: with an end oxygen going to each atom. In it Si112 is bonded to H114, O104, O130 and N119; H113 is bonded to O132; O130 is bonded to O131 and Si112; O132 is bonded to H113 and O131. It's the lower of the two in r²SCAN+rVV10, but in RPBE the product of the plain reaction energy lies lower.", "eV": {"r²SCAN+rVV10": -3.99, "HSE06-D3(BJ)": -3.93, "rev-vdW-DF2": -3.58, "RPBE": -2.77}, "agreement": "The slab's 3 methods with dispersion agree on the sign, and span 0.41 eV, or 10% of r²SCAN+rVV10's value. RPBE, without dispersion, has the same sign as r²SCAN+rVV10."}], "rate_constants": {"about": "log₁₀ of rates in s⁻¹ over one saddle at one site, by harmonic transition-state theory. Each takes its method's energies, and r²SCAN+rVV10's quantum vibrations of the atoms that the zero-point terms cover, with those under 50 cm⁻¹ raised to that. The spread is that of the methods with dispersion. It isn't the whole error, since tunnelling, other paths, anharmonic motion and the other atoms' entropy are left out. None is given where a barrier is too low for the theory, or from a molecule that the method binds by under 3kT. They haven't been checked against measurements, and aren't rates of growth or etching.", "tables": [{"of": "From the gas over the saddle. It's for a free site and an ideal gas at 1 Torr, and holds while adsorbed molecules mostly desorb again. None is given where they would mostly fill the site.", "rates": [{"celsius": 100, "log10_per_second": {"r²SCAN+rVV10": 4.6, "HSE06-D3(BJ)": 0.8, "rev-vdW-DF2": 4.7, "RPBE": -0.1}, "spread_in_decades": 3.9}, {"celsius": 200, "log10_per_second": {"r²SCAN+rVV10": 4.0, "HSE06-D3(BJ)": 1.0, "rev-vdW-DF2": 4.1, "RPBE": 0.3}, "spread_in_decades": 3.1}, {"celsius": 300, "log10_per_second": {"r²SCAN+rVV10": 3.7, "HSE06-D3(BJ)": 1.2, "rev-vdW-DF2": 3.7, "RPBE": 0.6}, "spread_in_decades": 2.5}, {"celsius": 400, "log10_per_second": {"r²SCAN+rVV10": 3.5, "HSE06-D3(BJ)": 1.3, "rev-vdW-DF2": 3.5, "RPBE": 0.8}, "spread_in_decades": 2.2}]}, {"of": "From the adsorbed complex over the saddle. The molecule can desorb instead, so this doesn't rank gases by how readily they react.", "rates": [{"celsius": 100, "log10_per_second": {"r²SCAN+rVV10": 11.0, "HSE06-D3(BJ)": 8.8, "rev-vdW-DF2": null, "RPBE": null}}, {"celsius": 200, "log10_per_second": {"r²SCAN+rVV10": 11.2, "HSE06-D3(BJ)": 9.4, "rev-vdW-DF2": null, "RPBE": null}}, {"celsius": 300, "log10_per_second": {"r²SCAN+rVV10": 11.3, "HSE06-D3(BJ)": 9.8, "rev-vdW-DF2": null, "RPBE": null}}, {"celsius": 400, "log10_per_second": {"r²SCAN+rVV10": 11.3, "HSE06-D3(BJ)": 10.1, "rev-vdW-DF2": null, "RPBE": null}}]}, {"of": "Backwards from the path's end over the saddle.", "rates": [{"celsius": 100, "log10_per_second": {"r²SCAN+rVV10": -32.6, "HSE06-D3(BJ)": -36.0, "rev-vdW-DF2": -27.2, "RPBE": -25.2}, "spread_in_decades": 8.8}, {"celsius": 200, "log10_per_second": {"r²SCAN+rVV10": -22.9, "HSE06-D3(BJ)": -25.6, "rev-vdW-DF2": -18.6, "RPBE": -17.1}, "spread_in_decades": 7.0}, {"celsius": 300, "log10_per_second": {"r²SCAN+rVV10": -16.6, "HSE06-D3(BJ)": -18.8, "rev-vdW-DF2": -13.1, "RPBE": -11.8}, "spread_in_decades": 5.7}, {"celsius": 400, "log10_per_second": {"r²SCAN+rVV10": -12.2, "HSE06-D3(BJ)": -14.0, "rev-vdW-DF2": -9.2, "RPBE": -8.1}, "spread_in_decades": 4.8}]}]}, "notes": ["Where two minima follow each other on the path, the saddle between them wasn't located. They can differ in conformation or in bonding.", "CCSD(T) on a cluster gave no energy for the arriving gas, the saddle and the adsorbed complex. A closed shell or a doublet on the cluster can't stand for the slab's spin.", "ωB97M-V on a cluster gave no energy for the arriving gas, the saddle and the adsorbed complex. A closed shell or a doublet on the cluster can't stand for the slab's spin."], "states": {"about": "All of these are r²SCAN+rVV10's, unless a key names another method. An atom's number is its place in the cell, and a bonded neighbour is any atom within about 1.3 times the sum of the covalent radii, which at a saddle can be a mere contact. Energies count from the surface before the step, with any arriving gas far away. An imaginary wavenumber is from DFT's curvature along a direction that the optimiser's model gave, so its size is a lower limit. Stiff vibrations are the harmonic ones above 1300 cm⁻¹, of the atoms around the reacting bonds alone. Atoms' moments are Hirshfeld's. A slab's gap and edges are those of the whole thin slab at its k-points, surface states and underside included, so they aren't the material's own. Where a molecule has no bound empty level, its LUMO is a state of its box. The dipole is the whole cell's, and is positive where its positive end is on top.", "in_order": [{"state": "the surface before the step", "is": "a minimum", "lengths_Å": {"Si112–H114": 1.48}, "stiff_vibrations_per_cm": [1365, 2215, 2224, 3416], "bonded_neighbours_Å": {"Si112": "H114 1.48, H113 1.48, O104 1.63, N119 1.74", "H114": "Si112 1.48"}, "bader_charges_e": {"Si112": 3.06, "H114": -0.71}, "gap_eV": {"r²SCAN+rVV10": 5.26, "HSE06-D3(BJ)": 6.12}, "band_edges_from_the_vacuum_eV": {"r²SCAN+rVV10": {"highest_filled": -6.43, "lowest_empty": -1.17}, "HSE06-D3(BJ)": {"highest_filled": -7.11, "lowest_empty": -0.99}}, "dipole_e_Å": 0.28}, {"state": "the arriving gas", "is": "a molecule of O₃", "bonded_neighbours_Å": {"O130": "O131 1.27", "O132": "O131 1.27"}, "bader_charges_e": {"O130": -0.1, "O132": -0.1}, "moments_muB": {"molecule": 0.0, "O130": 0.34, "O132": -0.34}, "homo_lumo_gap_eV": {"r²SCAN+rVV10": 2.37, "HSE06-D3(BJ)": 4.42}}, {"state": "the adsorbed complex", "is": "a minimum off the path, the lowest that was found with the gas whole, which may lie at another site", "energy_eV": -0.33, "lengths_Å": {"O130–H108": 2.17, "O132–O106": 2.87}, "stiff_vibrations_per_cm": [1365, 2196, 2218, 3400], "bonded_neighbours_Å": {"O106": "H110 0.97, Si83 1.63", "H108": "O97 0.97", "O130": "O131 1.27", "O132": "O131 1.26"}, "bader_charges_e": {"O106": -1.45, "H108": 0.63, "O130": -0.15, "O132": -0.09, "sum over the atoms from the gas": -0.02}, "moments_muB": {"cell": 0.0, "O132": -0.27, "O130": 0.27}, "gap_eV": {"r²SCAN+rVV10": 0.65, "HSE06-D3(BJ)": 2.29}, "dipole_e_Å": 0.33}, {"state": "the path's start", "is": "a minimum", "energy_eV": -0.27, "lengths_Å": {"Si112–O130": 3.8, "H114–O132": 3.07, "Si112–H114": 1.49}}, {"state": "the saddle", "is": "a saddle", "energy_eV": -0.23, "lengths_Å": {"Si112–O130": 3.69, "H114–O132": 1.52, "Si112–H114": 1.57}, "angles_deg": {"H114–Si112–O130": 44, "Si112–H114–O132": 155}, "imaginary_wavenumber_per_cm": 133, "stiff_vibrations_per_cm": [1369, 1536, 2222, 3371], "bonded_neighbours_Å": {"Si112": "H113 1.48, H114 1.57, O104 1.61, N119 1.72", "H114": "Si112 1.57", "O130": "O131 1.32", "O132": "O131 1.28"}, "bader_charges_e": {"Si112": 2.98, "H114": -0.42, "O130": -0.33, "O132": -0.18, "sum over the atoms from the gas": -0.36}, "moments_muB": {"cell": 0.0, "O130": 0.21, "O131": 0.12, "O132": -0.12}, "gap_eV": {"r²SCAN+rVV10": 1.37, "HSE06-D3(BJ)": 2.34}, "dipole_e_Å": 0.35}, {"state": "intermediate 1", "is": "a minimum", "energy_eV": -3.77, "lengths_Å": {"Si112–O130": 1.7, "H114–O132": 0.97, "Si112–H114": 3.87}, "stiff_vibrations_per_cm": [1369, 1434, 2310, 3411, 3676], "bonded_neighbours_Å": {"Si112": "H113 1.47, O104 1.60, O130 1.70, N119 1.72", "H114": "O132 0.97", "O130": "O131 1.48, Si112 1.70", "O132": "H114 0.97, O131 1.41"}, "bader_charges_e": {"Si112": 3.18, "H114": 0.58, "O130": -0.85, "O132": -0.51, "sum over the atoms from the gas": -1.44}, "gap_eV": {"r²SCAN+rVV10": 4.36, "HSE06-D3(BJ)": 5.81}, "dipole_e_Å": 0.55}, {"state": "the path's end", "is": "a minimum", "energy_eV": -3.78, "lengths_Å": {"Si112–O130": 1.69, "H114–O132": 0.97, "Si112–H114": 3.24}, "stiff_vibrations_per_cm": [1373, 1423, 2272, 3408, 3687], "bonded_neighbours_Å": {"Si112": "H113 1.47, O104 1.60, O130 1.69, N119 1.71", "H114": "O132 0.97", "O130": "O131 1.48, Si112 1.69", "O132": "H114 0.97, O131 1.41"}, "bader_charges_e": {"Si112": 3.18, "H114": 0.58, "O130": -0.85, "O132": -0.52, "sum over the atoms from the gas": -1.44}, "gap_eV": {"r²SCAN+rVV10": 4.38, "HSE06-D3(BJ)": 5.83}, "dipole_e_Å": 0.56}]}, "structures": {"about": "Positions in Å of the reacting groups and the atoms that hold them, with the vacuum along +z. The slab is periodic in its plane, so two bonded atoms may be printed a cell apart. The minima and saddles are r²SCAN+rVV10's.", "the path's start": "O104 5.00 11.61 14.24; Si112 4.23 11.42 15.67; H113 3.43 12.62 16.00; H114 5.29 11.23 16.70; N119 3.18 10.06 15.45; O130 7.95 10.68 15.87; O131 7.98 11.70 15.10; O132 7.69 12.80 15.61", "the saddle": "O104 4.94 11.62 14.25; Si112 4.13 11.39 15.62; H113 3.35 12.59 16.04; H114 5.26 11.16 16.69; N119 3.14 10.00 15.46; O130 6.98 9.08 16.04; O131 7.32 10.34 16.22; O132 6.68 10.92 17.17", "the path's end": "O104 4.95 11.68 14.28; Si112 4.68 10.80 15.59; H113 4.71 11.68 16.78; H114 7.25 11.19 17.53; N119 3.24 9.90 15.44; O130 5.93 9.67 15.76; O131 7.21 10.40 15.83; O132 7.63 10.37 17.17"}, "run_times": ["search for the lowest product with the learned potential PET-MAD and D3(BJ), 2 runs (132 to 145 atoms): 514 to 534 s each on 16 vCPUs (Intel Xeon).", "first guesses at the step's saddles with the learned potential PET-MAD and D3(BJ), 3 runs (132 to 145 atoms): 454 to 675 s each on 16 vCPUs (AMD EPYC).", "relaxations with a learned potential, and not DFT, 4 runs (129 to 132 atoms): 22 to 70 s each on one shared H100.", "checks of the proposed structures with the learned potential PET-MAD and D3(BJ), 4 runs (132 to 145 atoms): 25 to 233 s each on 8 vCPUs (AMD EPYC, Intel Xeon).", "r²SCAN+rVV10 relaxation in our DFT code, with the learned potential PET-MAD choosing the steps, 19 runs (112 to 132 atoms): 32 to 1,119 s each on 16 vCPUs (AMD EPYC, Intel Xeon).", "r²SCAN+rVV10 single point in our DFT code, with a search for lower electronic states, 23 runs (112 to 132 atoms): 43 to 615 s each on 16 vCPUs (AMD EPYC, AMD EPYC 9755, Intel Xeon, Intel Xeon 6975P-C).", "r²SCAN+rVV10 relaxation of a molecule in our DFT code, with the learned potential PET-MAD choosing the steps (33 atoms): 33 s on 16 vCPUs (AMD EPYC).", "r²SCAN+rVV10 single point of a molecule in our DFT code, with a search for lower electronic states (33 atoms): 30 s on 16 vCPUs (AMD EPYC).", "search for the step's paths with the learned potential PET-MAD and D3(BJ), 2 runs (132 atoms): 7,344 to 9,610 s each on 16 vCPUs (AMD EPYC, Intel Xeon).", "searches for saddles and their ends with a learned potential, and not DFT, 6 runs (132 atoms): 16 to 135 s each on one shared H100.", "turning groups about their bonds, with no energies, 2 runs: 4 s each on 4 vCPUs (AMD EPYC, Intel Xeon).", "r²SCAN+rVV10 relaxation of a molecule in our DFT code, with the learned potential PET-MAD choosing the steps, 2 runs (3 atoms): 18 to 55 s each on 8 vCPUs (AMD EPYC).", "r²SCAN+rVV10 single point of a molecule in our DFT code, with a search for lower electronic states, 2 runs (3 atoms): 31 to 55 s each on 8 vCPUs (AMD EPYC).", "r²SCAN+rVV10 search for saddles and their ends in our DFT code, with the learned potential PET-MAD choosing the steps, 2 runs (132 atoms): 16,241 to 23,311 s each on 16 vCPUs (AMD EPYC, Intel Xeon).", "rev-vdW-DF2 single point of a molecule in our DFT code, with a search for lower electronic states (3 atoms): 19 s on 8 vCPUs (AMD EPYC).", "RPBE single point of a molecule in our DFT code, with a search for lower electronic states (3 atoms): 10 s on 8 vCPUs (AMD EPYC).", "HSE06-D3(BJ) single point of a molecule in our DFT code, with a search for lower electronic states (3 atoms): 12 s on 8 vCPUs (AMD EPYC).", "ωB97M-V single point of a molecule in our DFT code, with a search for lower electronic states (3 atoms): 31 s on 8 vCPUs (AMD EPYC).", "rev-vdW-DF2 single point in our DFT code, with a search for lower electronic states, 4 runs (129 to 132 atoms): 50 to 112 s each on 16 vCPUs (AMD EPYC, AMD EPYC 9755, Intel Xeon).", "RPBE single point in our DFT code, with a search for lower electronic states, 4 runs (129 to 132 atoms): 33 to 76 s each on 16 vCPUs (AMD EPYC, AMD EPYC 9755).", "HSE06-D3(BJ) single point in our DFT code, with a search for lower electronic states, 4 runs (129 to 132 atoms): 16 to 19 s each on one H100.", "ωB97M-V single point in our DFT code, with a search for lower electronic states, 3 runs (129 to 132 atoms): 29 to 42 s each on one H100.", "r²SCAN+rVV10 force constants by finite differences in our DFT code, 7 runs (129 to 132 atoms): 477 to 5,780 s each on 16 vCPUs (AMD EPYC, AMD EPYC 9755, Intel Xeon, Intel Xeon 6975P-C).", "r²SCAN+rVV10 force constants by finite differences in our DFT code (3 atoms): 103 s on 8 vCPUs (AMD EPYC).", "rev-vdW-DF2 single points on 4 structures in our DFT code, with a search for lower electronic states (132 atoms): 501 s on 16 vCPUs (Intel Xeon 6975P-C).", "RPBE single points on 4 structures in our DFT code, with a search for lower electronic states (132 atoms): 366 s on 16 vCPUs (Intel Xeon).", "HSE06-D3(BJ) single points on 4 structures in our DFT code, with a search for lower electronic states (132 atoms): 82 s on one H100.", "single points of a molecule or a capped cluster in HSE06-D3(BJ), ωB97M-V, r²SCAN+rVV10, in a triple-zeta basis, in our DFT code, 3 runs (8 to 11 atoms): 6 to 8 s each on 8 vCPUs (AMD EPYC).", "CCSD(T) of a molecule or a capped cluster in a triple-zeta basis, with MP2 in a quadruple-zeta one, in our DFT code (8 atoms): 11 s on 8 vCPUs (AMD EPYC).", "CCSD(T) of a molecule or a capped cluster in a triple-zeta basis, with MP2 in a quadruple-zeta one, in our DFT code, 2 runs (11 atoms): 38 to 51 s each on 16 vCPUs (Intel Xeon)."]}